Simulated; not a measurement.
{"formula": "LaAu3Ga7", "space_group": "R-3c", "property": "Mössbauer parameters", "of": {"nucleus": "197Au"}, "method": {"name": "r²SCAN", "program": "dft", "known_error": "Those of linear gold(I) were 11 to 38% too small, and those of square-planar gold(III) up to 1.9 mm/s off, most of all where the measured one is near zero."}, "notes": ["Spin–orbit coupling is left out, which can move the gradients at and beside Au. In our tests it moved some heavy elements' by next to nothing, and Bi's in Bi₂Se₃ by over half.", "The line was fitted to shifts from −1.47 to +2.45 mm/s, so one outside that range may be further off."], "values": {"sites": {"Au": {"isomer_shift_mm_per_s": null, "quadrupole_splitting_mm_per_s": -0.95, "Vzz_1e21_V_per_m2": -8.84, "asymmetry": 0.24, "Vzz_axis": "at 90° to its shortest bond (to Ga)"}}}, "structure": {"cell": {"a": 8.241, "c": 21.061}, "sites": [["La", "6b", 0, 0, 0], ["Au", "18e", 0.3135, 0, 0.25], ["Ga", "6a", 0, 0, 0.25], ["Ga", "36f", 0.0126, 0.2041, 0.1351]], "relaxed_in": "r²SCAN", "starting_structure": "a calculated one from the Alexandria database"}, "ground_state": {"method": "r²SCAN", "program": "dft", "energy_above_hull_meV_per_atom": 11, "magnetic_order": "none"}, "notes_on_the_results": {"notes": ["The parameters are for atoms at rest. Velocities are for the γ ray of 77.3 keV. The splitting has the sign of eQVzz, for the ground level's tabulated quadrupole moment Q of +547 mb (Stone, IAEA, INDC(NDS)-0833, 2021).", "At Au the isomer shift comes out as +3.44 mm/s.", "By Löwdin's projections in the DFT code, Au's d orbitals hold 9.48 electrons, and dxy + dx²−y² − (dxz + dyz)/2 − dz² is 0.00, with z along the axis of Vzz. These counts move charge from anions to cations, so they compare only between sites with like neighbours, and to about 0.03 electron. A positive imbalance makes Vzz more positive, but uneven p orbitals, which aren't counted, often outweigh it.", "The isomer shift is against a source in Pt, from the density at the nucleus by a straight line that is fitted to the measured shifts of 12 sites. It misses those by nearly a fifth of their range, so the shift isn't given as a value."]}, "run_times": {"this_property": ["r²SCAN single point with electric field gradients (22 atoms, 448 k-points): 2.4 min on 4 vCPUs (Intel Xeon).", "r²SCAN single point with electric field gradients on a coarser k-mesh as a check (22 atoms, 6×6×6 k-mesh): 44 s on 4 vCPUs (Intel Xeon).", "r²SCAN single point (22 atoms, 6×6×6 k-mesh): 31 s on 16 vCPUs (Intel Xeon).", "Together these used 21 vCPU-minutes."]}}